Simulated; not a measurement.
{"formula": "Ba2Pt6SnSi", "space_group": "C2/m", "property": "Mössbauer parameters", "of": {"nucleus": "119Sn"}, "method": {"name": "r²SCAN", "program": "dft", "known_error": "In our tests its isomer shifts missed 27 measured ones by 0.12 mm/s on average, and its splittings were typically a quarter off, and too large for tin(II)."}, "notes": ["The parameters are for atoms at rest. Velocities are for the γ ray of 23.87 keV. The splitting has the sign of eQVzz, for the excited level's tabulated quadrupole moment Q of −132 mb (Stone, IAEA, INDC(NDS)-0833, 2021).", "The isomer shift is against CaSnO₃ or SnO₂, from the density at the nucleus by a straight line that is fitted to the measured shifts of 27 sites. How well it ranks similar crystals hasn't been tested.", "Spin–orbit coupling is left out, which can move the gradients at and beside Pt and Sn. In our tests it moved some heavy elements' by next to nothing, and Bi's in Bi₂Se₃ by over half."], "values": {"sites": {"Sn": {"isomer_shift_mm_per_s": 1.5, "quadrupole_splitting_mm_per_s": 1.26, "Vzz_1e21_V_per_m2": -15.1, "asymmetry": 0.23, "Vzz_axis": "at 29° to its shortest bond (to Pt)"}}}, "structure": {"cell": {"a": 12.2, "b": 5.699, "c": 8.31, "beta": 128.84}, "sites": [["Ba", "4i", 0.252, 0, 0.8132], ["Pt", "4i", 0.2547, 0, 0.3706], ["Pt", "8j", 0.0368, 0.2497, 0.3031], ["Sn", "2a", 0, 0, 0], ["Si", "2d", 0, 0.5, 0.5]], "relaxed_in": "r²SCAN", "starting_structure": "a calculated one from the Alexandria database"}, "ground_state": {"method": "r²SCAN", "program": "dft", "energy_above_hull_meV_per_atom": 36, "magnetic_order": "none"}, "notes_on_the_results": {"notes": ["By Löwdin's projections, Sn's valence shell holds 1.33 s and 2.83 p electrons, of which the p orbital along the axis of Vzz holds 1.04 electrons, and the two across it 0.90 each on average. These counts move charge from anions to cations, so they compare only between sites with like neighbours, and to about 0.03 electron. In our tests an imbalance of under 0.2 electron followed the gradient poorly. In a few test crystals an s electron was worth about +3.6 mm/s of shift, and a p electron −0.4."]}, "run_times": {"this_property": ["r²SCAN single point with electric field gradients, 2 runs (10 atoms): 21 s (864 k-points) and 40 s (1,792 k-points) on 16 vCPUs (AMD EPYC).", "r²SCAN single point (10 atoms, 400 k-points): 20 s on 16 vCPUs (AMD EPYC).", "Together these used 22 vCPU-minutes."]}}